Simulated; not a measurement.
{"material": "Sr(001) on BaO-ended BaZrO₃(001) (cubic perovskite structure)", "family": "metal films on oxides and halides", "design": {"metal": "Sr(001)", "substrate": "BaZrO3(001):BaO"}, "interface": "Sr(001) on BaO-ended BaZrO₃(001) (cubic perovskite structure)", "metal_structure": "fcc", "model": "A clean film on a clean face, at 0 K. It is strained to a common cell with at least six of its atoms to a layer, and never to a smaller one or a multiple of that, even where the two lattices match, so it usually meets the face at many different sites. The work of adhesion is the work to part them, or twice the metal's surface energy if that is less. The contact angle follows from it by the Young–Dupré equation.", "method": "r²SCAN+rVV10 with PAW at 450 eV, in the DFT code. The learned potential PET-MAD searched for the face's reconstruction and the film's placing, and DFT relaxed the lowest that it found, with the ceramic's lower half held and the film's outer layers rigid. There is no dipole correction. Each material's crystal and surface energy, and an insulator's band edges, were calculated once beforehand, and aren't among this design's timed runs.", "check_against_measurements": {"summary": "The work of adhesion was compared with published wetting, mostly read at second hand (Harding 1970, Ogino 1973, Li 1992, Gladkikh 2015, and others). Nearly all is of liquid drops, whose works were divided by 0.78, the median ratio of the liquids' measured tensions to the calculated surface energies. On 46 pairs, changes were 0.73 J/m² off, against 0.84 for predicting none, but changes of substrate alone were no better than predicting none, and Fe, Co and Ni on silica came out about 1 J/m² too low. So the least change is supported only for a change of metal. A single contact angle, fitted to all pairs, does better, at 0.60. Pairs that reacted in the laboratory were left out, though some are allowed here, such as Ti on MgO. The angle was not scored, and the height and the barrier are unchecked. Three pairs that were found later, on Y₂O₃ and BaTiO₃, were missed by 0.4 to 0.6 J/m², and leave those figures nearly as they are. Only 16 of the listed crystals were compared, so the rest are unchecked, as are films of Sb, Bi and compounds.", "properties": {"work of adhesion": {"bar": "missed, with an error in a change of 0.73 J/m² where at most 0.45 was allowed, and 73% of signs right where 80% were needed", "least_change_taken_as_resolved": "0.8 J/m²"}}, "failed": {"a work of adhesion's change between two substrates": "an error in a change of 0.68 J/m², against a bar of 0.45 and 0.60 for predicting no change"}}, "warnings": ["To fit the cell, the film is strained by over 7% in one direction, far more than a thick film would hold. The work to part is that strained film's, while the metal's surface energy, which sets the contact angle and caps the work of adhesion, is the unstrained one.", "A barrier below about 1 eV may be no barrier at all, since r²SCAN's Fermi level stops near its own conduction edge, which lies up to 0.8 eV below HSE06's."], "caution": "Some of these results are doubtful; see the notes after them.", "work_of_adhesion_J_per_m2": 0.84, "work_to_part_J_per_m2": 0.85, "work_to_part_before_sides_relax_J_per_m2": 0.99, "work_to_part_by_PET_MAD_J_per_m2": 0.78, "given_back_as_sides_relax_J_per_m2": {"film": 0.1, "ceramic": 0.04}, "contact_angle_degrees": 0, "metal_surface_energy_J_per_m2": 0.42, "ceramic_surface_energy_mean_of_both_faces_J_per_m2": 1.36, "first_layer_above_highest_ceramic_atom_angstrom": 2.48, "first_layer_to_nearest_ceramic_atom": {"Sr–Ba": {"least_angstrom": 3.95, "mean_angstrom": 3.97, "film_atoms": 8, "film_atoms_near_the_least": 8, "near_means_within_angstrom": 0.35}, "Sr–O": {"least_angstrom": 2.45, "mean_angstrom": 2.49, "film_atoms": 8, "film_atoms_near_the_least": 8, "near_means_within_angstrom": 0.35}, "Sr–Zr": {"least_angstrom": 4.53, "mean_angstrom": 4.57, "film_atoms": 8, "film_atoms_near_the_least": 8, "near_means_within_angstrom": 0.35}}, "in_the_top_angstrom_of_a_cell_of_the_bare_face": "1 O and 1 Ba", "area_angstrom2": 140.7, "film_principal_strains": [0.0407, -0.0815], "angle_as_laid_between_film_shortest_in_plane_bond_and_face_shortest_repeat_degrees": 0.0, "k_mesh": [6, 1, 1], "electron_barrier_with_HSE06_edges_eV": 0.15, "ceramic_HSE06_gap_on_its_mesh_eV": 4.71, "barrier_range_over_the_middle_atoms_eV": 0.64, "barrier_definition": "The bulk's HSE06 conduction edge, lined up on the electrostatic potential at the slab's middle atoms, less the slab's r²SCAN+rVV10 Fermi level. The range is the span of those atoms' line-ups. That span is between single sites of a thin, relaxed slab, and isn't the mean's error. In 173 test designs the innermost atoms alone moved the mean by at most about 0.25 eV.", "bulk_HSE06_and_r2SCAN_edges_seconds_on_16_CPUs": 10, "registry": "Every atom of the first layer ends atop one O of the ceramic, within 0.13 Å sideways.", "structure_relaxed_by_PET_MAD": {"cell_angstrom": [[4.193, 0.0, 0.0], [0.0, 33.546, 0.0], [0.0, 0.0, 29.153]], "elements": ["Ba", "Ba", "Ba", "Ba", "Ba", "Ba", "Ba", "Ba", "O", "O", "O", "O", "O", "O", "O", "O", "Zr", "Zr", "Zr", "Zr", "Zr", "Zr", "Zr", "Zr", "O", "O", "O", "O", "O", "O", "O", "O", "O", "O", "O", "O", "O", "O", "O", "O", "Ba", "Ba", "Ba", "Ba", "Ba", "Ba", "Ba", "Ba", "O", "O", "O", "O", "O", "O", "O", "O", "Zr", "Zr", "Zr", "Zr", "Zr", "Zr", "Zr", "Zr", "O", "O", "O", "O", "O", "O", "O", "O", "O", "O", "O", "O", "O", "O", "O", "O", "Sr", "Sr", "Sr", "Sr", "Sr", "Sr", "Sr", "Sr", "Sr", "Sr", "Sr", "Sr", "Sr", "Sr", "Sr", "Sr", "Sr", "Sr", "Sr", "Sr", "Sr", "Sr", "Sr", "Sr", "Sr", "Sr", "Sr", "Sr", "Sr", "Sr", "Sr", "Sr"], "positions_angstrom": [[4.157, -0.008, 11.491], [4.19, 4.194, 11.489], [4.225, 8.397, 11.493], [4.236, 12.586, 11.506], [4.22, 16.779, 11.509], [4.192, 20.968, 11.509], [4.164, 25.157, 11.508], [4.148, 29.35, 11.506], [2.054, 31.448, 11.752], [2.077, 2.095, 11.741], [2.12, 6.29, 11.74], [2.14, 10.484, 11.753], [2.135, 14.676, 11.759], [2.11, 18.87, 11.76], [2.083, 23.062, 11.76], [2.058, 27.255, 11.759], [2.072, 31.446, 9.628], [2.085, 2.096, 9.622], [2.105, 6.293, 9.621], [2.117, 10.49, 9.628], [2.116, 14.68, 9.632], [2.103, 18.872, 9.633], [2.087, 23.063, 9.633], [2.074, 27.255, 9.632], [-0.023, 31.443, 9.66], [-0.011, 2.093, 9.654], [0.01, 6.29, 9.654], [0.022, 10.485, 9.66], [0.02, 14.676, 9.664], [0.007, 18.868, 9.664], [-0.008, 23.06, 9.664], [-0.021, 27.252, 9.664], [2.079, -0.003, 9.656], [2.095, 4.193, 9.655], [2.111, 8.39, 9.656], [2.116, 12.582, 9.662], [2.109, 16.774, 9.664], [2.095, 20.966, 9.664], [2.081, 25.158, 9.664], [2.074, 29.35, 9.662], [0.0, 0.0, 7.491], [0.0, 4.193, 7.491], [0.0, 8.387, 7.491], [0.0, 12.58, 7.491], [0.0, 16.773, 7.491], [0.0, 20.966, 7.491], [0.0, 25.16, 7.491], [0.0, 29.353, 7.491], [2.097, 31.45, 7.491], [2.097, 2.097, 7.491], [2.097, 6.29, 7.491], [2.097, 10.483, 7.491], [2.097, 14.676, 7.491], [2.097, 18.87, 7.491], [2.097, 23.063, 7.491], [2.097, 27.256, 7.491], [2.097, 31.45, 5.516], [2.097, 2.097, 5.516], [2.097, 6.29, 5.516], [2.097, 10.483, 5.516], [2.097, 14.677, 5.516], [2.097, 18.87, 5.516], [2.097, 23.063, 5.516], [2.097, 27.257, 5.516], [4.193, 31.45, 5.502], [4.193, 2.097, 5.502], [4.193, 6.29, 5.502], [4.193, 10.483, 5.502], [4.193, 14.676, 5.502], [4.193, 18.87, 5.502], [4.193, 23.063, 5.502], [4.193, 27.256, 5.502], [2.096, -0.0, 5.5], [2.096, 4.193, 5.5], [2.096, 8.386, 5.5], [2.096, 12.58, 5.5], [2.096, 16.773, 5.5], [2.096, 20.966, 5.5], [2.096, 25.16, 5.5], [2.096, 29.353, 5.5], [6.246, 56.601, 14.224], [6.338, 52.414, 14.224], [6.429, 48.226, 14.218], [2.249, 44.02, 14.204], [2.182, 39.842, 14.151], [6.205, 35.631, 14.151], [6.139, 31.451, 14.204], [6.153, 60.79, 14.218], [3.914, 58.694, 17.364], [4.197, 54.506, 17.366], [4.479, 50.32, 17.361], [4.841, 46.116, 17.376], [4.566, 41.819, 17.206], [6.293, 37.732, 17.621], [8.02, 33.648, 17.206], [3.55, 29.352, 17.38], [6.032, 56.602, 20.62], [6.556, 52.409, 20.62], [7.08, 48.215, 20.62], [3.411, 44.022, 20.62], [3.936, 39.829, 20.62], [4.46, 35.635, 20.62], [4.984, 31.442, 20.62], [5.508, 60.795, 20.62], [3.673, 58.698, 23.653], [4.198, 54.505, 23.653], [4.722, 50.312, 23.653], [5.246, 46.119, 23.653], [5.77, 41.925, 23.653], [6.294, 37.732, 23.653], [6.818, 33.539, 23.653], [3.149, 29.346, 23.653]]}, "structure_relaxed_by_DFT": {"cell_angstrom": [[4.193, 0.0, 0.0], [0.0, 33.546, 0.0], [0.0, 0.0, 29.153]], "elements": ["Ba", "Ba", "Ba", "Ba", "Ba", "Ba", "Ba", "Ba", "O", "O", "O", "O", "O", "O", "O", "O", "Zr", "Zr", "Zr", "Zr", "Zr", "Zr", "Zr", "Zr", "O", "O", "O", "O", "O", "O", "O", "O", "O", "O", "O", "O", "O", "O", "O", "O", "Ba", "Ba", "Ba", "Ba", "Ba", "Ba", "Ba", "Ba", "O", "O", "O", "O", "O", "O", "O", "O", "Zr", "Zr", "Zr", "Zr", "Zr", "Zr", "Zr", "Zr", "O", "O", "O", "O", "O", "O", "O", "O", "O", "O", "O", "O", "O", "O", "O", "O", "Sr", "Sr", "Sr", "Sr", "Sr", "Sr", "Sr", "Sr", "Sr", "Sr", "Sr", "Sr", "Sr", "Sr", "Sr", "Sr", "Sr", "Sr", "Sr", "Sr", "Sr", "Sr", "Sr", "Sr", "Sr", "Sr", "Sr", "Sr", "Sr", "Sr", "Sr", "Sr"], "positions_angstrom": [[4.153, -0.012, 11.492], [4.193, 4.193, 11.481], [4.234, 8.397, 11.493], [4.243, 12.587, 11.502], [4.225, 16.778, 11.504], [4.193, 20.966, 11.504], [4.161, 25.154, 11.503], [4.143, 29.345, 11.502], [2.045, 31.447, 11.731], [2.07, 2.099, 11.724], [2.124, 6.288, 11.724], [2.15, 10.485, 11.731], [2.145, 14.679, 11.736], [2.113, 18.872, 11.736], [2.081, 23.061, 11.736], [2.049, 27.254, 11.736], [2.07, 31.444, 9.647], [2.084, 2.093, 9.639], [2.109, 6.293, 9.639], [2.124, 10.488, 9.647], [2.122, 14.68, 9.65], [2.106, 18.871, 9.65], [2.087, 23.061, 9.65], [2.072, 27.252, 9.65], [-0.027, 31.445, 9.626], [-0.013, 2.096, 9.622], [0.013, 6.292, 9.622], [0.027, 10.489, 9.626], [0.025, 14.68, 9.63], [0.009, 18.871, 9.63], [-0.009, 23.063, 9.63], [-0.025, 27.254, 9.63], [2.077, -0.002, 9.624], [2.096, 4.193, 9.619], [2.116, 8.389, 9.623], [2.123, 12.583, 9.628], [2.114, 16.775, 9.629], [2.097, 20.966, 9.629], [2.079, 25.158, 9.629], [2.07, 29.35, 9.628], [0.0, 0.0, 7.491], [0.0, 4.193, 7.491], [0.0, 8.387, 7.491], [0.0, 12.58, 7.491], [0.0, 16.773, 7.491], [0.0, 20.966, 7.491], [0.0, 25.16, 7.491], [0.0, 29.353, 7.491], [2.097, 31.45, 7.491], [2.097, 2.097, 7.491], [2.097, 6.29, 7.491], [2.097, 10.483, 7.491], [2.097, 14.676, 7.491], [2.097, 18.87, 7.491], [2.097, 23.063, 7.491], [2.097, 27.256, 7.491], [2.097, 31.45, 5.516], [2.097, 2.097, 5.516], [2.097, 6.29, 5.516], [2.097, 10.483, 5.516], [2.097, 14.677, 5.516], [2.097, 18.87, 5.516], [2.097, 23.063, 5.516], [2.097, 27.257, 5.516], [4.193, 31.45, 5.502], [4.193, 2.097, 5.502], [4.193, 6.29, 5.502], [4.193, 10.483, 5.502], [4.193, 14.676, 5.502], [4.193, 18.87, 5.502], [4.193, 23.063, 5.502], [4.193, 27.256, 5.502], [2.096, -0.0, 5.5], [2.096, 4.193, 5.5], [2.096, 8.386, 5.5], [2.096, 12.58, 5.5], [2.096, 16.773, 5.5], [2.096, 20.966, 5.5], [2.096, 25.16, 5.5], [2.096, 29.353, 5.5], [6.239, 56.602, 14.24], [6.342, 52.42, 14.24], [6.454, 48.235, 14.234], [2.279, 44.034, 14.219], [2.201, 39.836, 14.168], [6.186, 35.639, 14.168], [6.108, 31.441, 14.219], [6.127, 60.786, 14.234], [3.921, 58.689, 17.346], [4.195, 54.509, 17.354], [4.469, 50.329, 17.346], [4.835, 46.139, 17.355], [4.569, 41.867, 17.192], [6.294, 37.736, 17.566], [8.012, 33.604, 17.192], [3.556, 29.333, 17.354], [6.032, 56.603, 20.571], [6.556, 52.41, 20.571], [7.08, 48.217, 20.571], [3.411, 44.024, 20.571], [3.935, 39.83, 20.571], [4.459, 35.637, 20.571], [4.983, 31.444, 20.571], [5.508, 60.797, 20.571], [3.673, 58.7, 23.604], [4.197, 54.507, 23.604], [4.721, 50.313, 23.604], [5.246, 46.12, 23.604], [5.77, 41.927, 23.604], [6.294, 37.734, 23.604], [6.818, 33.54, 23.604], [3.149, 29.347, 23.604]]}, "work_of_adhesion_is_capped": "The calculated work to part is larger than the metal's own work of cohesion, so the work of adhesion is the latter. The work to part is the interface's, and a margin of under about 0.1 J/m² doesn't settle which would break first.", "notes_on_the_results": {"warnings": ["The first layer's atoms have moved sideways against one another by 1.1 Å in rms, so that layer has turned or rearranged under the rest of the film, and the results are for that structure. In PET-MAD this placing takes 0.78 J/m² to part, against a median of 0.78 for all 16."]}, "run_times": ["search of a film's placings with PET-MAD (112 atoms): 134 s on 16 vCPUs (AMD EPYC).", "r²SCAN+rVV10 relaxation of a slab, 5 runs (32 to 112 atoms): 53 to 229 s each on 16 vCPUs (AMD EPYC).", "r²SCAN+rVV10 levels of a slab (112 atoms): 121 s on 16 vCPUs (Intel Xeon)."]}